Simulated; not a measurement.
{"formula": "CsHSeO4", "space_group": "P2_1/c", "property": "Seebeck coefficient against doping and temperature", "of": {"carriers": "electrons"}, "method": {"name": "Boltzmann equation at a constant relaxation time, on r²SCAN's bands with spin–orbit coupling", "program": "The DFT code and BoltzTraP2 26.3.1", "known_error": "In our only tests with gaps over 1 eV in r²SCAN, on three oxides and TiCoSb, whose gaps reach 2.2 eV, it fell short of all 14 measured coefficients, typically by a third. Our checks add no k-points between the lines that a note describes, so a value can occasionally be off by several times what they show, above all where many bands cross near an edge, as in a supercell."}, "notes": ["Each mass is that of one parabolic band with as many electrons and the same conductivity or Seebeck coefficient.", "The values without an axis are for grains of all orientations side by side. In so low a symmetry the axes are the conductivity's principal ones, which are found anew at each doping and temperature.", "While one sign of carrier conducts, the coefficient depends on how the relaxation time changes with energy, and not on its length. The second set of values has scattering in proportion to the density of states, which in doped crystals missed measurements by more, nearly always falling short, and sometimes had the wrong sign.", "The highest power factor is sought among the dopings of 10¹⁷ to 10²¹ per cm³ that give the coefficient the carriers' own sign, and leave the Fermi level within 0.5 eV of the gap.", "Doping only moves the Fermi level in the static crystal's bands, which is crude at 10²¹ per cm³. Phonon drag and polarons are left out, and whether the crystal can be so doped or so heated isn't calculated.", "The remaining notes are on the crystal's structure and ground state.", "The gap in r²SCAN is typically 20 to 30% too narrow, by our tests."], "structure": {"cell": {"a": 8.008, "b": 8.534, "c": 7.765, "beta": 111.24}, "sites": [["Cs", "4e", 0.2082, 0.1285, 0.2075], ["H", "4e", 0.3915, 0.7065, 0.9656], ["Se", "4e", 0.2548, 0.627, 0.2237], ["O", "4e", 0.1097, 0.734, 0.6396], ["O", "4e", 0.1779, 0.0177, 0.8078], ["O", "4e", 0.3516, 0.5671, 0.0817], ["O", "4e", 0.4358, 0.7097, 0.4003]], "relaxed_in": "r²SCAN", "starting_structure": "a calculated one from the Materials Project"}, "values": {"net_doping_per_cm3": [1e+18, 1e+19, 1e+20, 1e+21], "seebeck_coefficient_microvolt_per_K": {"300 K": [-426, -234, -80, -19], "600 K": [-518, -321, -143, -35], "900 K": [-572, -374, -187, -48]}, "seebeck_coefficient_with_scattering_by_density_of_states_microvolt_per_K": {"300 K": [-380, -190, -50, 0], "600 K": [-466, -271, -98, 1], "900 K": [-516, -320, -135, -1]}, "seebeck_coefficient_by_axis_microvolt_per_K": {"best conducting": {"300 K": [-427, -234, -81, -19], "600 K": [-518, -322, -143, -36], "900 K": [-572, -375, -188, -50]}, "second": {"300 K": [-426, -234, -81, -22], "600 K": [-518, -321, -143, -41], "900 K": [-572, -375, -188, -57]}, "third": {"300 K": [-426, -234, -80, -16], "600 K": [-517, -321, -142, -28], "900 K": [-570, -373, -186, -36]}}, "conductivity_over_relaxation_time_1e18_per_ohm_m_s": {"300 K": [0.046, 0.46, 4.3, 30], "600 K": [0.043, 0.43, 4.1, 29], "900 K": [0.041, 0.4, 3.9, 27]}, "conductivity_over_relaxation_time_by_axis_1e18_per_ohm_m_s": {"best conducting": {"300 K": [0.048, 0.48, 4.5, 32], "600 K": [0.045, 0.45, 4.3, 31], "900 K": [0.043, 0.42, 4.1, 29]}, "second": {"300 K": [0.045, 0.45, 4.2, 29], "600 K": [0.042, 0.42, 4.0, 28], "900 K": [0.04, 0.4, 3.8, 27]}, "third": {"300 K": [0.045, 0.44, 4.2, 29], "600 K": [0.042, 0.42, 4.0, 27], "900 K": [0.04, 0.39, 3.8, 25]}}, "fermi_level_above_the_conduction_band_bottom_eV": {"300 K": [-0.06, 0.0, 0.12, 0.49], "600 K": [-0.18, -0.06, 0.1, 0.48], "900 K": [-0.33, -0.14, 0.07, 0.47]}, "conductivity_mass_in_electron_masses": {"300 K": [0.61, 0.62, 0.66, 0.95], "600 K": [0.65, 0.65, 0.69, 0.98], "900 K": [0.69, 0.7, 0.73, 1.0]}, "seebeck_mass_in_electron_masses": {"300 K": [0.59, 0.6, 0.6, 0.64], "600 K": [0.6, 0.6, 0.61, 0.58], "900 K": [0.61, 0.61, 0.62, 0.54]}, "highest_power_factor_over_relaxation_time_1e10_W_per_m_K2_s": {"300 K": 3.1, "600 K": 8.4, "900 K": 14}, "doping_at_that_power_factor_per_cm3": {"300 K": 4e+19, "600 K": 1e+20, "900 K": 2e+20}, "seebeck_coefficient_at_that_power_factor_microvolt_per_K": {"300 K": -135, "600 K": -140, "900 K": -146}, "gap_of_these_bands_eV": 4.7}, "ground_state": {"method": "r²SCAN", "program": "dft", "energy_above_hull_meV_per_atom": 0, "magnetic_order": "none"}, "notes_on_the_results": {"notes": ["The bands have a gap of 4.70 eV, against a gap of 4.70 eV without spin–orbit coupling.", "Within 0.3 eV of their bottom, the conduction bands have minima at Γ (one valley).", "The sums count the calculated bands' states within 1.2 eV of the band edges, with BoltzTraP2's limit on the Fermi function's argument (fd._FD_XMAX) set to 60. For the second set, our script finds the mean squared velocity at each energy in bins of 0.005 meV, on up to eight randomly shifted k-meshes.", "BoltzTraP2 interpolated the bands from 321 k-points that symmetry leaves distinct, and misses further points near the edges by about 1 meV. The crystal's lattice planes lie up to 8.5 Å apart, so each k-point near a band edge was put on a line of 12 across the zone, at right angles to those planes. As a check, the sums were repeated with lines of half as many, and with a Fourier series that is smoother from one line to the next, each time with other random shifts. That changes the given tables of Seebeck coefficients and conductivities by 4% or less, with a coefficient's size taken as at least 86 μV/K and at most 500."]}, "run_times": {"this_property": ["r²SCAN+SOC single point with band energies, 3 runs (28 atoms, 3×3×3 k-mesh): from 32 s (bands at 26 k-points) to 71 s (bands at 74 k-points) on 16 vCPUs, summing to 2.5 min.", "r²SCAN+SOC single point with band energies, 2 runs (28 atoms, 3×3×3 k-mesh, bands at 113 k-points): 3.1 to 8.6 min each on 16 vCPUs (Intel Xeon).", "BoltzTraP2, band interpolation and Boltzmann transport, 3 runs (28 atoms, 23 bands): from 22 s (321 irreducible k-points) to 29 s (205 irreducible k-points) on 4 vCPUs (AMD EPYC), summing to 77 s.", "BoltzTraP2, band interpolation and search for valleys (28 atoms, 23 bands, 101 irreducible k-points): 2 s on 4 vCPUs (AMD EPYC).", "Together these used 3.9 vCPU-hours."]}}